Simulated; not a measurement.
{"formula": "C12H12MnN10O2", "space_group": "P2_1/c", "property": "magnetic ground state among collinear orders", "method": {"name": "r²SCAN+rVV10", "program": "dft", "known_error": "On insulators without a U in our tests, it told rightly whether a magnet has a net moment or is an antiferromagnet in 124 of 135, missed measured ordered moments by 0.4 μB on average, and gave an order to 9 of 22 that really have none. Its competing phases and elements may have used any of our builds. Put on one zero, their energies agreed within 0.13 meV per atom in nine of ten, but about one magnetic run in fifty ended in another state."}, "notes": ["The moments are spins alone, and a site's is that within a sphere whose radius is about 0.4 of its atom's shortest bond.", "Without a U, the gap in r²SCAN+rVV10 of a compound with moments on an open d shell can be several times too narrow."], "caution": "Some of these results are doubtful; see the notes after them.", "values": {"magnetic_order": "antiferromagnetic", "kind_of_order_is_decided_in_this_method": false, "net_moment_μB_per_formula_unit": 0.0, "site_moments_μB": {"Mn": [4.23, -4.23]}, "list_of_orders": [{"order": "spins opposed in none of the Mn–Mn pairs at 7.30 Å, all at 7.42 Å and all at 7.89 Å", "energy_meV_per_magnetic_atom": -0.3}, {"order": "the ground state's order (spins opposed in none of the Mn–Mn pairs at 7.30 Å, all at 7.42 Å and none at 7.89 Å)", "energy_meV_per_magnetic_atom": -0.2}, {"order": "spins opposed in all of the Mn–Mn pairs at 7.30 Å, half at 7.42 Å and all at 7.89 Å", "energy_meV_per_magnetic_atom": -0.2}, {"order": "spins opposed in none of the Mn–Mn pairs at 7.30 Å, half at 7.42 Å and all at 7.89 Å", "energy_meV_per_magnetic_atom": -0.1}, {"order": "parallel spins", "energy_meV_per_magnetic_atom": 0}]}, "structure": {"cell": {"a": 7.888, "b": 12.92, "c": 7.299, "beta": 99.93}, "sites": [["Mn", "2a", 0, 0, 0], ["C", "4e", 0.0704, 0.2245, 0.9512], ["C", "4e", 0.2168, 0.1773, 0.8858], ["C", "4e", 0.3377, 0.023, 0.8145], ["C", "4e", 0.3476, 0.2343, 0.8282], ["C", "4e", 0.4709, 0.0741, 0.7507], ["C", "4e", 0.477, 0.1816, 0.7601], ["O", "4e", 0.1489, 0.0112, 0.284], ["N", "4e", 0.0358, 0.1752, 0.4627], ["N", "4e", 0.0534, 0.6674, 0.4928], ["N", "4e", 0.113, 0.6716, 0.9731], ["N", "4e", 0.1665, 0.7346, 0.4457], ["N", "4e", 0.214, 0.0731, 0.882], ["H", "4e", 0.1097, 0.0681, 0.3585], ["H", "4e", 0.1469, 0.5527, 0.858], ["H", "4e", 0.3285, 0.5609, 0.3131], ["H", "4e", 0.3456, 0.1819, 0.3354], ["H", "4e", 0.419, 0.7234, 0.7864], ["H", "4e", 0.4297, 0.5303, 0.8003]], "relaxed_in": "r²SCAN+rVV10", "starting_structure": "a measured one from the Crystallography Open Database"}, "ground_state": {"method": "r²SCAN+rVV10", "program": "dft", "energy_above_hull_meV_per_atom": 231}, "notes_on_the_results": {"notes": ["By their coarse meshes of k-points, the list's energies can be several meV off.", "The magnetic order is undecided, since the lowest states are too close to rank with confidence. One of them has a net moment of 5.0 μB per formula unit, and the values are for another. Spins are parallel out to 7.30 Å, and opposed in all of the Mn–Mn pairs at 7.42 Å and in none at 7.89 Å. The spins form alternating (010) layers, 6.5 Å apart. With its spins parallel, the net moment is 5.00 μB per formula unit, which counts the spin outside the spheres too. The spins lie 7.3 Å or more apart and hardly couple, so they would be paramagnetic at all but the lowest temperatures.", "This is the lowest state found from eight collinear starts. The list's distances and energies, per Mn, are from rougher runs with fewer k-points, on the structure relaxed from parallel spins. With the full k-points, and relaxed only where that promised a gain, this state lies 0.2 meV per Mn below parallel spins. Relaxing this order promised next to no gain, so its structure is the one to which the parallel start relaxed. The list leaves out further states, from −0.1 up."]}}